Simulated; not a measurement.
{"formula": "Y2FeCo3Si4", "space_group": "P-4m2", "property": "orbital make-up of the electronic states", "method": {"name": "r²SCAN, with Löwdin's projections of the states", "program": "our DFT code", "known_error": "In our tests on 61 crystals, our DFT code and VASP agreed within 0.05 eV on a centre and 1 point on a share nine times in ten, but another choice of orbitals often changes a share by 10 to 60% of itself, and typically moves a centre by 0.1 eV, or by 0.3 for an early metal's d and 0.7 for a metal's p."}, "notes": ["Our DFT code projects the states on free atoms' orbitals, made orthogonal by Löwdin's method, and our own script averages over energy, so counts and shares are approximate.", "A shell's centre is the mean energy of the middle 80% of its filled states, over all its element's atoms, and its marks are the means around their 10% and 90% points. Its count includes its share of the bonds, so a formally empty shell has one too.", "Energies are from the Fermi level, and states are counted down to −12 eV, or −17 for Y 4d and Si 3p. A shell may have gaps between its marks, so its centre is a mean and needn't be a level. Weight in a distant band can pull a mark far out, and the centre too.", "Densities of states are of both spins, and are converged to about 5%, except beside narrow peaks and in dips. Those at the Fermi level are averaged over about 0.1 eV, so beside a steep edge they take in its tail.", "The rest of the states lies in shells that aren't named, such as most elements' outer s, or in no orbital, as between the atoms. Most metals' empty p shells aren't projected on, so their neighbours' counts and shares take in part of that weight.", "The d shell of Y is wide enough to take in part of the neighbours' states, so its weight in the filled states and at the Fermi level can be too high.", "The remaining notes are on the crystal's structure and ground state.", "r²SCAN puts the magnetic metals Cr, Fe and Co too low in energy beside many of their compounds, so one that has been made can seem unstable, most of all where that element is among its competing phases."], "structure": {"cell": {"a": 3.881, "c": 9.635}, "sites": [["Y", "2g", 0, 0.5, 0.2472], ["Fe", "1a", 0, 0, 0], ["Co", "1b", 0.5, 0.5, 0], ["Co", "1c", 0.5, 0.5, 0.5], ["Co", "1d", 0, 0, 0.5], ["Si", "2g", 0, 0.5, 0.6205], ["Si", "2g", 0, 0.5, 0.8836]], "relaxed_in": "r²SCAN", "starting_structure": "a guess, made by putting other elements into another crystal's structure, and relaxing or resizing it with learned potentials"}, "values": {"filled_shells": {"Y 4d": {"electrons_per_atom": 2.2, "centre_eV": -2.97, "lower_mark_eV": -8.2, "upper_mark_eV": -0.5}, "Fe 3d": {"electrons_per_atom": 7.1, "centre_eV": -1.63, "lower_mark_eV": -3.7, "upper_mark_eV": -0.5}, "Co 3d": {"electrons_per_atom": 8.0, "centre_eV": -2.09, "lower_mark_eV": -3.9, "upper_mark_eV": -0.9}, "Si 3p": {"electrons_per_atom": 3.0, "centre_eV": -3.64, "lower_mark_eV": -6.3, "upper_mark_eV": -1.6}}, "states_at_the_fermi_level_per_eV_per_atom": 0.44, "mean_states_per_eV_per_atom_in_ranges_from_the_fermi_level": {"−1.5 to 0 eV": 0.94, "−0.3 to 0 eV": 0.44, "0 to 0.3 eV": 0.49, "0 to 1.5 eV": 0.56}, "shares_at_the_fermi_level_percent": {"Co 3d": 38, "Y 4d": 20, "Fe 3d": 18, "Si 3p": 14, "the rest": 10}, "states_at_the_fermi_level_per_eV_per_atom_of_its_element": {"Y 4d": 0.44, "Fe 3d": 0.77, "Co 3d": 0.55, "Si 3p": 0.15}}, "ground_state": {"method": "r²SCAN", "program": "our DFT code", "energy_above_hull_meV_per_atom": 10, "magnetic_order": "none"}, "notes_on_the_results": {"notes": ["Within 1.5 eV of the Fermi level the density of states, per eV and atom and averaged over about 0.1 eV, is highest (1.56) at −1.30 eV. It stays above half of that from −2.28 to −0.58 eV, which reaches beyond those 1.5 eV. Within 1.5 eV of the Fermi level it is lowest (0.39) at the upper end of that range."]}, "run_times": {"this_property": ["Our DFT code, r²SCAN single point with density of states (10 atoms, 324 k-points, 2,023-point k-mesh for the density of states): 25 s on 16 vCPUs (AMD EPYC)."]}}